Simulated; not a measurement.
{"formula": "Zr4Nb2Ga3N3", "space_group": "C2/c", "property": "orbital make-up of the electronic states", "method": {"name": "r²SCAN, with Löwdin's projections of the states", "program": "our DFT code", "known_error": "In our tests on 61 crystals, our DFT code and VASP agreed within 0.05 eV on a centre and 1 point on a share nine times in ten, but another choice of orbitals often changes a share by 10 to 60% of itself, and typically moves a centre by 0.1 eV, or by 0.3 for an early metal's d and 0.7 for a metal's p."}, "notes": ["Our DFT code projects the states on free atoms' orbitals, made orthogonal by Löwdin's method, and our own script averages over energy, so counts and shares are approximate.", "A shell's centre is the mean energy of the middle 80% of its filled states, over all its element's atoms, and its marks are the means around their 10% and 90% points. Its count includes its share of the bonds, so a formally empty shell has one too.", "What a shell has below the lowest energy that is counted, as in the 2s bands of N, O and F, is left out, so its count can be short.", "Energies are from the Fermi level, and states are counted down to −12 eV, or −17 for Ga 4s. A shell may have gaps between its marks, so its centre is a mean and needn't be a level. Weight in a distant band can pull a mark far out, and the centre too.", "Densities of states are of both spins, and are converged to about 5%, except beside narrow peaks and in dips. Those at the Fermi level are averaged over about 0.1 eV, so beside a steep edge they take in its tail.", "The rest of the states lies in shells that aren't named, such as most elements' outer s, or in no orbital, as between the atoms. Most metals' empty p shells aren't projected on, so their neighbours' counts and shares take in part of that weight."], "values": {"filled_shells": {"Zr 4d": {"electrons_per_atom": 2.7, "centre_eV": -3.12, "lower_mark_eV": -6.4, "upper_mark_eV": -0.6}, "Nb 4d": {"electrons_per_atom": 3.9, "centre_eV": -2.99, "lower_mark_eV": -6.4, "upper_mark_eV": -0.6}, "Ga 4s": {"electrons_per_atom": 1.1, "centre_eV": -6.55, "lower_mark_eV": -9.0, "upper_mark_eV": -3.7}, "Ga 4p": {"electrons_per_atom": 2.2, "centre_eV": -2.85, "lower_mark_eV": -7.0, "upper_mark_eV": -1.1}, "N 2p": {"electrons_per_atom": 4.0, "centre_eV": -5.8, "lower_mark_eV": -6.7, "upper_mark_eV": -4.4}}, "states_at_the_fermi_level_per_eV_per_atom": 0.44, "mean_states_per_eV_per_atom_in_ranges_from_the_fermi_level": {"−1.5 to 0 eV": 0.35, "−0.3 to 0 eV": 0.36, "0 to 0.3 eV": 0.46, "0 to 1.5 eV": 0.53}, "shares_at_the_fermi_level_percent": {"Zr 4d": 45, "Nb 4d": 33, "Ga 4p": 11, "N 2p": 6, "Ga 4s": 1, "the rest": 4}, "states_at_the_fermi_level_per_eV_per_atom_of_its_element": {"Zr 4d": 0.59, "Nb 4d": 0.87, "Ga 4s": 0.019, "Ga 4p": 0.2, "N 2p": 0.097}}, "structure": {"cell": {"a": 9.63, "b": 5.576, "c": 14.074, "beta": 103.16}, "sites": [["Zr", "8f", 0.1151, 0.0836, 0.0951], ["Zr", "8f", 0.2187, 0.0826, 0.4049], ["Nb", "8f", 0.0544, 0.4184, 0.9173], ["Ga", "4e", 0, 0.8734, 0.25], ["Ga", "8f", 0.1442, 0.4376, 0.2504], ["N", "4c", 0.25, 0.25, 0], ["N", "8f", 0.0859, 0.2424, 0.4999]], "relaxed_in": "r²SCAN", "starting_structure": "a calculated one from the Open Quantum Materials Database"}, "ground_state": {"method": "r²SCAN", "program": "our DFT code", "energy_above_hull_meV_per_atom": 124, "magnetic_order": "none"}, "notes_on_the_results": {"notes": ["Within 1.5 eV of the Fermi level the density of states, per eV and atom and averaged over about 0.1 eV, is highest (0.60) at +1.35 eV. Within 1.5 eV of the Fermi level it is lowest (0.28) at −0.35 eV."]}, "run_times": {"this_property": ["Our DFT code, r²SCAN single point with density of states (24 atoms, 192 k-points, 980-point k-mesh for the density of states): 75 s on 16 vCPUs (AMD EPYC)."]}}